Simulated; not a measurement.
{"series": "The cleavage of C40 VSi2", "what_changes": "the plane", "about": "These values are gathered from the members' own records, and the series may have further members that aren't given here. A pair of members is compared in the methods that have both. The methods disagree on it if two put it in opposite orders, each by more than any stated margin, and it's otherwise too close to tell if one is within that margin. Signs are counted likewise. A percentage is null where the mean size is within the margin. Agreement between methods doesn't show that they're right.", "quantities": [{"quantity": "the lowest relaxed work of separation, in J/m²", "methods_and_checks": ["The work of separation is the energy to part the crystal at a cut, per unit area, and so is the sum of the two new faces' energies. The rigid one moves the two sides apart with no atom relaxed, and the traction is its slope with the opening. r²SCAN relaxed a member in VASP 6.6.1 (a patched build), and any other functional is a single point on its structures, strained to its own lattice but for HSE06 and r²SCAN+rVV10. The main method missed its check against published measurements, most of them taken from abstracts or at second hand: Griffith's toughness was off by 64% (1.3 MPa√m) at the median of 12 measured planes of metallic crystals, and too low in 9, as plastic flow adds to the real one, and the order was right in 60% of the pairs whose measurements differ by over 30%. The plane of lowest toughness was one that is seen to cleave most readily in 36 of 47 crystals."], "members": [{"member": "(0 0 0 1)", "note": "From either of two starts, a single point for PBEsol's value kept under half the moments of the state that it repeats, so it may be another magnetic state's. From either of two starts, a single point for RPBE's value kept under half the moments of the state that it repeats, so it may be another magnetic state's. r²SCAN gave the host's atoms at the faces moments of up to 1.29 μB, though the crystal isn't a magnet. It tends to overstate metals' magnetism.", "r2SCAN": 4.15, "PBEsol": 4.78, "RPBE": 3.87, "r2SCAN+rVV10": 4.68}, {"member": "(1 0 -1 1)", "note": "No wider cell was searched. From either of two starts, a single point for PBEsol's value kept under half the moments of the state that it repeats, so it may be another magnetic state's. From either of two starts, a single point for RPBE's value kept under half the moments of the state that it repeats, so it may be another magnetic state's. r²SCAN gave the host's atoms at the faces moments of up to 0.67 μB, though the crystal isn't a magnet. It tends to overstate metals' magnetism.", "r2SCAN": 4.28, "PBEsol": 4.72, "RPBE": 3.74, "r2SCAN+rVV10": 4.82}], "agreement": {"margin": 0.03, "all methods": {"on_each_member's_sign": {"agree": 2, "disagree": 0}, "on_each_pair's_order": {"agree": 0, "disagree": 1}}, "PBEsol against r2SCAN": {"on_each_member's_sign": {"agree": 2, "disagree": 0}, "on_each_pair's_order": {"agree": 0, "disagree": 1}, "mean_difference": 0.535, "mean_absolute_difference_as_percent_of_the_mean_size": 12.7, "mean_absolute_difference_in_changes_between_members_as_percent_of_their_mean_size": 146.2}, "RPBE against r2SCAN": {"on_each_member's_sign": {"agree": 2, "disagree": 0}, "on_each_pair's_order": {"agree": 0, "disagree": 1}, "mean_difference": -0.41, "mean_absolute_difference_as_percent_of_the_mean_size": 9.7, "mean_absolute_difference_in_changes_between_members_as_percent_of_their_mean_size": 200.0}, "r2SCAN+rVV10 against r2SCAN": {"on_each_member's_sign": {"agree": 2, "disagree": 0}, "on_each_pair's_order": {"agree": 1, "disagree": 0}, "mean_difference": 0.535, "mean_absolute_difference_as_percent_of_the_mean_size": 12.7, "mean_absolute_difference_in_changes_between_members_as_percent_of_their_mean_size": 7.7}}}, {"quantity": "the rigid work of separation, in J/m²", "methods_and_checks": ["The work of separation is the energy to part the crystal at a cut, per unit area, and so is the sum of the two new faces' energies. The rigid one moves the two sides apart with no atom relaxed, and the traction is its slope with the opening. r²SCAN relaxed a member in VASP 6.6.1 (a patched build), and any other functional is a single point on its structures, strained to its own lattice but for HSE06 and r²SCAN+rVV10. The main method missed its check against published measurements, most of them taken from abstracts or at second hand: Griffith's toughness was off by 64% (1.3 MPa√m) at the median of 12 measured planes of metallic crystals, and too low in 9, as plastic flow adds to the real one, and the order was right in 60% of the pairs whose measurements differ by over 30%. The plane of lowest toughness was one that is seen to cleave most readily in 36 of 47 crystals."], "members": [{"member": "(0 0 0 1)", "note": "From either of two starts, a single point for PBEsol's value kept under half the moments of the state that it repeats, so it may be another magnetic state's. From either of two starts, a single point for RPBE's value kept under half the moments of the state that it repeats, so it may be another magnetic state's. r²SCAN gave the host's atoms at the faces moments of up to 1.29 μB, though the crystal isn't a magnet. It tends to overstate metals' magnetism.", "r2SCAN": 4.26, "PBEsol": 4.92, "RPBE": 3.99, "r2SCAN+rVV10": 4.79}, {"member": "(1 0 -1 1)", "note": "No wider cell was searched. From either of two starts, a single point for PBEsol's value kept under half the moments of the state that it repeats, so it may be another magnetic state's. From either of two starts, a single point for RPBE's value kept under half the moments of the state that it repeats, so it may be another magnetic state's. r²SCAN gave the host's atoms at the faces moments of up to 0.67 μB, though the crystal isn't a magnet. It tends to overstate metals' magnetism.", "r2SCAN": 4.95, "PBEsol": 5.33, "RPBE": 4.35, "r2SCAN+rVV10": 5.48}], "agreement": {"margin": 0.03, "all methods": {"on_each_member's_sign": {"agree": 2, "disagree": 0}, "on_each_pair's_order": {"agree": 1, "disagree": 0}}, "PBEsol against r2SCAN": {"on_each_member's_sign": {"agree": 2, "disagree": 0}, "on_each_pair's_order": {"agree": 1, "disagree": 0}, "mean_difference": 0.52, "mean_absolute_difference_as_percent_of_the_mean_size": 11.3, "mean_absolute_difference_in_changes_between_members_as_percent_of_their_mean_size": 40.6}, "RPBE against r2SCAN": {"on_each_member's_sign": {"agree": 2, "disagree": 0}, "on_each_pair's_order": {"agree": 1, "disagree": 0}, "mean_difference": -0.435, "mean_absolute_difference_as_percent_of_the_mean_size": 9.4, "mean_absolute_difference_in_changes_between_members_as_percent_of_their_mean_size": 47.8}, "r2SCAN+rVV10 against r2SCAN": {"on_each_member's_sign": {"agree": 2, "disagree": 0}, "on_each_pair's_order": {"agree": 1, "disagree": 0}, "mean_difference": 0.53, "mean_absolute_difference_as_percent_of_the_mean_size": 11.5, "mean_absolute_difference_in_changes_between_members_as_percent_of_their_mean_size": 0.0}}}, {"quantity": "the peak of the rigid traction, in GPa", "methods_and_checks": ["The work of separation is the energy to part the crystal at a cut, per unit area, and so is the sum of the two new faces' energies. The rigid one moves the two sides apart with no atom relaxed, and the traction is its slope with the opening. r²SCAN relaxed a member in VASP 6.6.1 (a patched build), and any other functional is a single point on its structures, strained to its own lattice but for HSE06 and r²SCAN+rVV10. The main method missed its check against published measurements, most of them taken from abstracts or at second hand: Griffith's toughness was off by 64% (1.3 MPa√m) at the median of 12 measured planes of metallic crystals, and too low in 9, as plastic flow adds to the real one, and the order was right in 60% of the pairs whose measurements differ by over 30%. The plane of lowest toughness was one that is seen to cleave most readily in 36 of 47 crystals."], "members": [{"member": "(0 0 0 1)", "note": "From either of two starts, a single point for PBEsol's value kept under half the moments of the state that it repeats, so it may be another magnetic state's. From either of two starts, a single point for RPBE's value kept under half the moments of the state that it repeats, so it may be another magnetic state's. r²SCAN gave the host's atoms at the faces moments of up to 1.29 μB, though the crystal isn't a magnet. It tends to overstate metals' magnetism.", "r2SCAN": 39.0, "PBEsol": 39.6, "RPBE": 35.2, "r2SCAN+rVV10": 40.0}, {"member": "(1 0 -1 1)", "note": "No wider cell was searched. From either of two starts, a single point for PBEsol's value kept under half the moments of the state that it repeats, so it may be another magnetic state's. From either of two starts, a single point for RPBE's value kept under half the moments of the state that it repeats, so it may be another magnetic state's. r²SCAN gave the host's atoms at the faces moments of up to 0.67 μB, though the crystal isn't a magnet. It tends to overstate metals' magnetism.", "r2SCAN": 35.9, "PBEsol": 36.2, "RPBE": 32.1, "r2SCAN+rVV10": 36.8}], "agreement": {"margin": 0.3, "all methods": {"on_each_member's_sign": {"agree": 2, "disagree": 0}, "on_each_pair's_order": {"agree": 1, "disagree": 0}}, "PBEsol against r2SCAN": {"on_each_member's_sign": {"agree": 2, "disagree": 0}, "on_each_pair's_order": {"agree": 1, "disagree": 0}, "mean_difference": 0.45, "mean_absolute_difference_as_percent_of_the_mean_size": 1.2, "mean_absolute_difference_in_changes_between_members_as_percent_of_their_mean_size": 9.7}, "RPBE against r2SCAN": {"on_each_member's_sign": {"agree": 2, "disagree": 0}, "on_each_pair's_order": {"agree": 1, "disagree": 0}, "mean_difference": -3.8, "mean_absolute_difference_as_percent_of_the_mean_size": 10.1, "mean_absolute_difference_in_changes_between_members_as_percent_of_their_mean_size": 0.0}, "r2SCAN+rVV10 against r2SCAN": {"on_each_member's_sign": {"agree": 2, "disagree": 0}, "on_each_pair's_order": {"agree": 1, "disagree": 0}, "mean_difference": 0.95, "mean_absolute_difference_as_percent_of_the_mean_size": 2.5, "mean_absolute_difference_in_changes_between_members_as_percent_of_their_mean_size": 3.2}}}, {"quantity": "Griffith's toughness at its least, in MPa√m", "methods_and_checks": ["The work of separation is the energy to part the crystal at a cut, per unit area, and so is the sum of the two new faces' energies. The rigid one moves the two sides apart with no atom relaxed, and the traction is its slope with the opening. r²SCAN relaxed a member in VASP 6.6.1 (a patched build), and any other functional is a single point on its structures, strained to its own lattice but for HSE06 and r²SCAN+rVV10. The main method missed its check against published measurements, most of them taken from abstracts or at second hand: Griffith's toughness was off by 64% (1.3 MPa√m) at the median of 12 measured planes of metallic crystals, and too low in 9, as plastic flow adds to the real one, and the order was right in 60% of the pairs whose measurements differ by over 30%. The plane of lowest toughness was one that is seen to cleave most readily in 36 of 47 crystals."], "members": [{"member": "(0 0 0 1)", "note": "From either of two starts, a single point for PBEsol's value kept under half the moments of the state that it repeats, so it may be another magnetic state's. From either of two starts, a single point for RPBE's value kept under half the moments of the state that it repeats, so it may be another magnetic state's. r²SCAN gave the host's atoms at the faces moments of up to 1.29 μB, though the crystal isn't a magnet. It tends to overstate metals' magnetism.", "r2SCAN": 1.3}, {"member": "(1 0 -1 1)", "note": "No wider cell was searched. From either of two starts, a single point for PBEsol's value kept under half the moments of the state that it repeats, so it may be another magnetic state's. From either of two starts, a single point for RPBE's value kept under half the moments of the state that it repeats, so it may be another magnetic state's. r²SCAN gave the host's atoms at the faces moments of up to 0.67 μB, though the crystal isn't a magnet. It tends to overstate metals' magnetism.", "r2SCAN": 1.28}]}]}